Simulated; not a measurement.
{"formula": "NiCoCrO4", "space_group": "P4_1", "property": "effective masses", "method": {"name": "r²SCAN+U without spin–orbit coupling or phonons, as the bare bands' conductivity masses, averaged over each edge's carriers at 300 K", "program": "The DFT code and BoltzTraP2 26.3.1"}, "notes": ["A carrier's mass is the harmonic mean over directions.", "The distance to the next band is the least at one k-point, among the states within 0.1 eV of the edge.", "A density-of-states mass is that of one band with both spins which would hold as many carriers.", "The moments are held in their order, which a real crystal may have lost at 300 K. Another order, even of nearly the same energy, can halve or double a heavy mass.", "These masses can depend strongly on the U, and with the same U two codes differed by a quarter in one of our tests. Real carriers in such a crystal may hop as small polarons, which are left out.", "Coordinates of k are in the reciprocal axes of the conventional cell.", "The remaining notes are on the crystal's structure and ground state.", "In our tests on oxides, the gap in r²SCAN with a U missed measured ones by 0.5 eV on average, and was about as often too wide as too narrow.", "r²SCAN+U can choose the wrong magnetic order, or give one to a crystal that really has none.", "With a U, an order of the d orbitals can distort a crystal far more than it really does."], "caution": "Some of these results are doubtful; see the notes after them.", "structure": {"cell": {"a": 5.745, "c": 8.327}, "sites": [["Ni", "4a", 0.24, 0.2597, 0], ["Co", "4a", 0.0114, 0.7558, 0.1215], ["Cr", "4a", 0.2423, 0.5113, 0.3799], ["O", "4a", 0.0129, 0.2541, 0.3889], ["O", "4a", 0.0196, 0.7726, 0.3504], ["O", "4a", 0.2332, 0.4771, 0.6175], ["O", "4a", 0.2586, 0.5288, 0.1434]], "relaxed_in": "r²SCAN+U (U = 2.4 eV on Ni, 2.3 eV on Co and 1 eV on Cr)", "starting_structure": "a calculated one from the Open Quantum Materials Database"}, "values": {"electron_mass_mₑ": 1.9, "electron_masses_by_direction_mₑ": {"in the ab plane": 1.6, "along c": 3.1}, "electron_density_of_states_mass_mₑ": 1.9, "effective_density_of_conduction_states_at_300_K_per_cm3": 6.5e+19, "conduction_bottom_at": "M", "distance_to_the_next_conduction_band_of_its_spin_eV": 0.0, "distance_to_the_conduction_bottom_of_the_other_spin_eV": 0.38, "hole_mass_mₑ": 6.2, "hole_masses_by_direction_mₑ": {"in the ab plane": 7.3, "along c": 4.8}, "hole_density_of_states_mass_mₑ": 6.9, "effective_density_of_valence_states_at_300_K_per_cm3": 4.5e+20, "valence_top_at": "near k = (0.4, 0.4, 0)", "distance_to_the_next_valence_band_of_its_spin_eV": 0.0, "distance_to_the_valence_top_of_the_other_spin_eV": 0.65}, "ground_state": {"method": "r²SCAN+U", "program": "dft", "energy_above_hull_meV_per_atom": 49, "magnetic_order": "ferrimagnetic"}, "notes_on_the_results": {"notes": ["HSE06 puts the conduction bottom near k = (0.5, 0.43, 0), so the electrons' masses may differ from these.", "HSE06 puts the valence top at X, so the holes' masses may differ from these.", "The remaining notes are on the crystal's structure and ground state.", "The crystal's relaxation began in space group P4_122 with 28 atoms in the primitive cell, and didn't keep that symmetry."], "on_the_method": {"known_error": "We have no test on magnets or on bands as narrow as its holes', whose masses depend strongly on the functional and the U, and whose real carriers often hop as small polarons."}}, "run_times": {"this_property": ["r²SCAN+U single point with band energies, 8 runs (28 atoms, 150 k-points, spin-polarised): from 23 s (bands at 2 k-points) to 2.5 min (bands at 160 k-points) on 16 vCPUs, summing to 10 min.", "BoltzTraP2, band interpolation and Boltzmann transport (28 atoms, 17 bands, 346 irreducible k-points): 7 s on 4 vCPUs (AMD EPYC).", "Together these used 2.7 vCPU-hours."]}}